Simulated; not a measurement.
{"formula": "La2Pd2O5", "space_group": "P4_2/m", "property": "point defect", "of": {"defect": "Pd vacancy"}, "method": {"name": "r²SCAN supercell at one k-point, searched from several starting structures in PBEsol, corrected for its size, and set against HSE06's band edges", "program": "VASP 6.6.1, with our DFT code for the band edges and the permittivity, and pydefect 0.10.1 for the correction", "known_error": "This sort of defect wasn't checked systematically, but donors' levels deeper than 0.1 eV were 0.4 eV from measured ones on average, and anion vacancies' 0.6 eV, and localised holes were up to 0.8 eV too deep; formation energies were 0.5 eV off for Schottky and Frenkel pairs, nearly all in halides, and a like calculation of neutral oxygen vacancies was 0.8 eV off."}, "notes": ["Charges from +2 to −2 were calculated, in a supercell of 72 atoms whose images lie 11.0 Å apart. There, at one mean-value k-point, away from Γ, VASP relaxed 27 defect structures with PBEsol, and then, with r²SCAN, the best at each charge that the defect held. A relaxation stops, often at its first step in the second functional, once it is predicted to gain under 4 meV more in the first or 8 meV in the second, and that gain is counted. One that runs out of steps may have up to 50 meV left. The size correction (after Kumagai and Oba) uses a static permittivity of 17.4 to 18.0 by axis.", "At a charge of 0 or above, the vacancy's holes can bond the anions around it in many ways. So further starting structures brought those anions together, or moved one towards the empty site. The most promising new structures, if any, were also relaxed in r²SCAN, and count where it finds them clearly lower. A still lower one isn't ruled out.", "In such a compound of Pd, HSE06's gap may be too wide as well as too narrow, and the levels' depths err with it. The edges' error also passes into the formation energies of charged states, and of those with a shallow or localised carrier.", "The remaining notes are on the crystal's structure and ground state.", "In our tests on compounds of Rh, Ir, Pd, Pt or Au with oxygen or a halogen, the gap in r²SCAN was typically 30 to 50% narrower than HSE06's, which may itself be too wide."], "caution": "Some of these results are doubtful; see the notes after them.", "values": {"host_band_gap_eV": 2.87, "stable_charges": [0, -1, -2], "further_charges_may_be_stable": true, "transition_levels": [{"charges": "0/-1", "above_valence_band_eV": null, "below_conduction_band_eV": null}, {"charges": "-1/-2", "above_valence_band_eV": 0.77, "below_conduction_band_eV": 2.11, "kind": "hole localised at the defect"}], "formation_energy_with_fermi_level_at_valence_band_top_eV": {"0": null, "-1": 3.36, "-2": 4.13}, "formation_energy_with_fermi_level_in_mid_gap_eV": 1.25, "growth_for_these_energies": {"favours_the_defect": "most", "chemical_potentials_from_elements_at_0_K_eV": {"Pd": -0.5}, "in_equilibrium_with": ["O₂ gas at 1000 K and 1 bar", "solid La₂O₃ from the Materials Project"]}, "opposite_growth": {"chemical_potentials_from_elements_at_0_K_eV": {"Pd": 0.0}, "in_equilibrium_with": ["elemental Pd"], "adds_to_formation_energy_eV": 0.5}, "unpaired_electrons": {"-1": 1, "-2": 0}, "capture_of_a_carrier": {"charge_before": -1, "captures": "electron", "zero_phonon_line_eV": 2.11, "relaxation_energy_eV": 0.5, "mean_phonon_energy_meV": 47, "huang_rhys_factor": 10.6, "classical_barrier_to_nonradiative_capture_eV": 1.28, "emission_peak_if_radiative_eV": 1.6, "emission_width_at_300_K_eV": 0.43}}, "structure": {"cell": {"a": 6.711, "c": 5.625}, "sites": [["La", "4j", 0.1078, 0.2632, 0], ["Pd", "4j", 0.4052, 0.6898, 0], ["O", "2e", 0, 0, 0.25], ["O", "8k", 0.2018, 0.5944, 0.2423]], "relaxed_in": "r²SCAN", "starting_structure": "a measured one from the Crystallography Open Database"}, "ground_state": {"method": "r²SCAN", "program": "our DFT code", "energy_above_hull_meV_per_atom": 0, "magnetic_order": "none"}, "notes_on_the_results": {"notes": ["Aligned by the mean electrostatic potential, HSE06's valence-band top lies 0.78 eV below r²SCAN's, and its conduction-band bottom 0.64 eV above r²SCAN's, whose gap is 1.45 eV with the supercell's settings. Unless it is said below, a deep level stays put while those edges move, so its depth changes by that edge's shift.", "The level (0/−1) isn't given: a further hole may well be held like the one before it, but this method can't show how deeply. At the level (−1/−2) the hole is localised on and around one Pd (one with 4 O neighbours). Its energy is taken from the orbital that it empties, in the distorted cell with that orbital filled, since r²SCAN would spread it out, and moves with the valence-band top from r²SCAN to HSE06. It isn't known whether the defect can turn positive.", "At a charge of −2, its 4 nearest O (at first 2.03 to 2.06 Å away) move about 0.2 Å outwards. At a charge of −1 the defect has the localised hole. 39% of its orbital is on one Pd, with 31% on one O nearby. The Pd's 4 bonds to O, of 2.04 Å, shorten by between 0.00 and 0.11 Å.", "At a charge of 0 it or the atoms near it can rearrange, but the best such structure that was found misses being stable by 0.29 eV where it comes nearest: its 4 nearest O (at first 2.03 to 2.06 Å away) move by up to 0.2 Å outwards and 0.4 Å inwards, and two O have formed a bond of 1.57 Å.", "At a charge of −1 the defect can capture an electron from the conduction-band bottom, which frees 2.11 eV. The atoms then move, by 2.1 amu^½ Å in mass-weighted distance, and give 0.50 eV to phonons, so the emission peaks at 1.60 eV. Of that relaxation, 0.20 eV is the correction for the cell's size, mostly for the ions' polarisation beyond it. The motion and its forces are only those within the cell. By the forces that set off that motion, the phonons' mean energy is 47 meV, and so the Huang–Rhys factor is 11. That makes the band 0.36 eV wide at half its height in the cold, and 0.43 eV at 300 K. The two states' parabolas cross 1.3 eV up, which is the classical barrier to capture without light. Any error in HSE06's gap passes into these energies. Stiff modes rule the phonons' mean energy, so the Huang–Rhys factor is a lower bound. In our tests in GaN, this method's emission peaks were 0.15 to 0.9 eV too low.", "These further numbers aren't settled. A state at a charge of +2 isn't counted, since this method can't put a further, loosely held hole on the same footing as the trapped first one. If it is counted, then by r²SCAN's own states, at +2, +1, 0, −1 and −2, without the trapped one, (+2/0) lies 0.23 eV above the valence-band top, (0/−2) lies 0.30 eV above the valence-band top and the metastable (0/−1) lies 0.31 eV above the valence-band top. A carrier in a wide orbital is counted from its band edge there, and moves with it from r²SCAN to HSE06. The energy of so spread a hole depends on the cell. At its one k-point, the perfect crystal's highest filled level lies 0.10 eV below the valence-band top.", "By this method a hole also traps itself in the perfect crystal, by 0.23 eV, so no more than the rest of its depth binds it to the defect.", "These numbers aren't settled, and are only for information. With the Fermi level at the valence-band top, the formation energy came out at 3.24 eV or less at a charge of 0. A bound isn't a run's energy, but that of the next charge with a weakly bound carrier added.", "O₂ is taken as no richer than at 1000 K and 1 bar, and all else is at 0 K. With the Fermi level less than 0.81 eV below the conduction-band bottom its energy is below zero, so it would form until it had pushed the Fermi level back."]}, "run_times": {"this_property": ["Our DFT code, r²SCAN single point (18 atoms, 36 k-points): 9 s on 4 vCPUs (AMD EPYC).", "Our DFT code, HSE06 single point with band energies (18 atoms, 54 k-points, bands at 2 k-points): 1.9 min on 16 vCPUs (AMD EPYC).", "Our DFT code, r²SCAN single point with band energies (18 atoms, 90 k-points, bands at 4 k-points): 11 s on 4 vCPUs (AMD EPYC).", "Our DFT code, r²SCAN DFPT Γ-point phonons, permittivity and Born charges with their ground state (18 atoms, 54 k-points, further k-points of its own for the field's response): 55 s on 16 vCPUs (AMD EPYC).", "pydefect, finite-size charge corrections, 31 runs: 2 to 5 s each on 4 vCPUs, summing to 82 s.", "Its runs, timed or not, include those on the perfect crystal, and any on an element, but not those behind its hull of competing phases."]}}